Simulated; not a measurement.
{"formula": "TlBi2O4Cl", "space_group": "P4/mmm", "property": "effective masses", "method": {"name": "r²SCAN without spin–orbit coupling or phonons, as the bare bands' conductivity masses, averaged over each edge's carriers at 300 K", "program": "The DFT code and BoltzTraP2 26.3.1", "known_error": "Without spin–orbit coupling, masses in compounds of Tl, Pb, Bi, Po or At can be far off, and in our tests on two lead chalcogenides were about four times the measured ones or more."}, "notes": ["A carrier's mass is the harmonic mean over directions.", "The distance to the next band is the least at one k-point, among the states within 0.1 eV of the edge.", "Spin–orbit coupling on its heavy atoms can change the masses markedly.", "The remaining notes are on the crystal's structure and ground state.", "The gap in r²SCAN is typically 20 to 30% too narrow, by our tests.", "With spin–orbit coupling a gap in r²SCAN is usually too narrow, so it needn't be nearer the real one than the gap without."], "caution": "Some of these results are doubtful; see the notes after them.", "values": {"electron_mass_mₑ": 0.32, "electron_masses_by_direction_mₑ": {"in the ab plane": 0.27, "along c": 0.46}, "electron_density_of_states_mass_mₑ": 0.32, "effective_density_of_conduction_states_at_300_K_per_cm3": 4.5e+18, "conduction_bottom_at": "Γ", "distance_to_the_next_conduction_band_eV": 0.73, "hole_mass_mₑ": 1.0, "hole_masses_by_direction_mₑ": {"in the ab plane": 0.74, "along c": 6.8}, "hole_density_of_states_mass_mₑ": 2.6, "effective_density_of_valence_states_at_300_K_per_cm3": 1e+20, "valence_top_at": "A", "distance_to_the_next_valence_band_eV": 0.29}, "structure": {"cell": {"a": 3.861, "c": 9.026}, "sites": [["Tl", "1a", 0, 0, 0], ["Bi", "2h", 0.5, 0.5, 0.2772], ["Cl", "1b", 0, 0, 0.5], ["O", "4i", 0, 0.5, 0.1548]], "relaxed_in": "r²SCAN", "starting_structure": "a calculated one, made by putting other elements into a structure from the Materials Project or the Crystallography Open Database and relaxing it with the learned potential PET-OMat"}, "ground_state": {"method": "r²SCAN", "program": "dft", "energy_above_hull_meV_per_atom": 0, "magnetic_order": "none"}, "notes_on_the_results": {"notes": ["HSE06 puts the valence top at R, so the holes' masses may differ from these.", "With spin–orbit coupling the valence top is at R, so the holes' masses may differ from these."]}, "run_times": {"this_property": ["r²SCAN single point with band energies, 3 runs (8 atoms, 72 k-points): from 7 s (bands at 1 k-point) to 14 s (bands at 50 k-points) on 4 vCPUs (Intel Xeon), summing to 33 s.", "r²SCAN single point with band energies, 4 runs (8 atoms, 72 k-points): from 8 s to 10 s (both of those: bands at 320 k-points) on 16 vCPUs (Intel Xeon), summing to 37 s.", "BoltzTraP2, band interpolation and Boltzmann transport (8 atoms, 3 bands, 543 irreducible k-points): 17 s on 4 vCPUs (Intel Xeon).", "Together these used 13 vCPU-minutes."]}}